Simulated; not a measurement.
{"formula": "Cr3B7O13Cl", "space_group": "F-43c", "property": "relaxed structure and formation energy", "method": {"name": "r²SCAN+U (U = 1 eV on Cr)", "program": "dft", "known_error": "On oxides and halides with a U in our tests, it missed measured formation enthalpies by 0.03 eV per atom and volumes by 1% on average. Its competing phases and elements may have used any of our builds. Put on one zero, their energies agreed within 0.13 meV per atom in nine of ten, but about one magnetic run in fifty ended in another state."}, "notes": ["A learned potential took the relaxation's first steps, and DFT finished it. No distortion of lower symmetry was looked for, except any that an order of spins or orbitals brings, so the crystal may be unstable against one.", "The hull is built from a list of measured and predicted phases of these elements, in the same method. Most of those were relaxed by a learned potential and then loosely by DFT, which in a few left the potential's cell as it was.", "The energies of the metals with a U, and of O₂, F₂ and Cl₂, each have a shift that is fitted to measured formation enthalpies.", "A label such as B1 counts that element's sites, in the structure's order.", "In our tests on oxides, the gap in r²SCAN with a U missed measured ones by 0.5 eV on average, and was about as often too wide as too narrow.", "r²SCAN+U can choose the wrong magnetic order, or give one to a crystal that really has none."], "caution": "Some of these results are doubtful; see the notes after them.", "values": {"formation_energy_eV_per_atom": -2.483, "energy_above_hull_meV_per_atom": 0, "band_gap_eV": 2.73, "gap_is_direct": false, "least_direct_gap_eV": 2.76, "density_g_per_cm3": 3.55, "volume_Å3_per_atom": 9.26, "magnetic_order": "antiferromagnetic", "kind_of_order_is_decided_in_this_method": true, "net_moment_μB_per_formula_unit": 0.0, "dimensions_of_bonding": 3, "is_polar": false, "nearest_neighbours_Å": {"B–O": 1.43, "Cr–O": 2.06, "Cr–Cl": 3.03}, "neighbours": {"Cr": "4 O at 2.06 Å and 2 Cl at 3.03 Å [CrO₄Cl₂ octahedron, uneven bonds, angles 84 to 96°]", "B1": "4 O at 1.46 Å", "B2": "4 O (3 at 1.43 and 1 at 1.68 Å)", "O1": "4 B at 1.68 Å", "O2": "2 B at 1.43 and 1.46 Å (117° apart) and 1 Cr at 2.06 Å", "Cl": "6 Cr at 3.03 Å"}, "shortest_distances_of_other_pairs_Å": {"Cr–B": 3.03}, "lowest_mixture_of_other_formulas": [{"formula": "B2O3", "space_group": "P3_121", "share_of_atoms": 0.556, "formation_energy_eV_per_atom": -2.632, "structure_is_from": "the Materials Project"}, {"formula": "CrBO3", "space_group": "R-3c", "share_of_atoms": 0.347, "formation_energy_eV_per_atom": -2.55, "structure_is_from": "the Materials Project"}, {"formula": "CrCl2", "space_group": "Cmc2_1", "share_of_atoms": 0.062, "formation_energy_eV_per_atom": -1.352, "structure_is_by_analogy": true}, {"formula": "Cr", "share_of_atoms": 0.035}], "energy_above_that_mixture_meV_per_atom": -51}, "measured": ["Measured at an unlisted temperature: a = 12.132 Å (Nelmes and Thornley, Journal of Physics C Solid State Physics, 1974; COD 1511657). The relaxed volume is 0.4% smaller. In the measured cell, the relaxed fractional coordinates put every atom within 0.02 Å of its measured place.", "Measured: volume 9.30 Å³/atom (diffraction)."], "structure": {"cell": {"a": 12.114}, "sites": [["Cr", "24c", 0, 0.25, 0.25], ["B", "24d", 0.25, 0, 0], ["B", "32e", 0.08, 0.08, 0.08], ["O", "8a", 0, 0, 0], ["O", "96h", 0.0189, 0.0966, 0.1797], ["Cl", "8b", 0.25, 0.25, 0.25]], "relaxed_in": "r²SCAN+U (U = 1 eV on Cr)", "before_relaxation": {"source": "a measured one from the Crystallography Open Database", "space_group": "F-43c", "cell": {"a": 12.132}, "sites": [["Cr", "24c", 0, 0.25, 0.25], ["B", "24d", 0.25, 0, 0], ["B", "32e", 0.0801, 0.0801, 0.0801], ["O", "8a", 0, 0, 0], ["O", "96h", 0.0199, 0.0968, 0.1806], ["Cl", "8b", 0.25, 0.25, 0.25]]}}, "notes_on_the_results": {"notes": ["Through its 4 O and 2 Cl, Cr shares corners with 10 Cr (Cr–Cl–Cr 90 to 180°) and 8 B. Through its 4 O, B1 shares corners with 4 Cr and 4 B (B–O–B 117°). Through its 4 O, B2 shares corners with 3 Cr and 6 B (B–O–B 109 to 117°).", "The formation energy is relative to Cr's fitted energy, α-rhombohedral B, O₂'s fitted energy and Cl₂'s fitted energy.", "The CrCl₂ in the mixture lies 4 meV per atom below a measured form, which is in space group Pnnm (COD 2310476).", "No other structure of this formula was found to lie lower.", "The relaxed crystal is itself among the listed phases, one from the Materials Project, and the Materials Project or the COD lists a sample in its space group.", "The lowest calculated mixture of competing phases rests on the fitted energy of Cr, with which that metal's compounds are usually off by 0.1 eV for each of its atoms, and seldom by over 0.3. Alloys and other metal-rich compounds of Cr are left out in r²SCAN+U, and one of them might lower the mixture.", "Occupations of the d shells' natural orbitals, out of 1 for each spin, with U = 1 eV on Cr: Cr, majority 0.99 × 3, 0.96, 0.21 and minority 0.15, 0.07, 0.03 × 3.", "The electrons with a U may settle in several states, and this is the lowest that a search found in this cell.", "The band gap is indirect, from L to X. The least direct gap lies at a point near k = (0.52, 0.04, 0.04). Here k is in the reciprocal axes of the conventional cell."]}, "run_times": {"relaxation_and_ground_state": ["The learned potential PET-OMat, first guess at the structure, which DFT may not use (48 atoms): 14 s on 4 vCPUs (AMD EPYC).", "r²SCAN+U single point, 4 runs (48 atoms, spin-polarised): from 20 s (3×3×3 k-mesh, light settings) to 28 s (3×3×3 k-mesh) on 4 vCPUs (AMD EPYC), summing to 98 s.", "r²SCAN+U single point, 10 runs (spin-polarised, light settings): from 10 s (48 atoms, 16 k-points) to 26 s (96 atoms, 16 k-points) on 16 vCPUs (AMD EPYC), summing to 2.8 min.", "r²SCAN+U search for the lowest filling of the orbitals, 2 runs (48 atoms, spin-polarised, light settings): 32 s (9 k-points) and 48 s (2×2×2 k-mesh) on 4 vCPUs (AMD EPYC).", "r²SCAN+U relaxation, 3 runs (48 atoms, spin-polarised): from 16 s (3×3×3 k-mesh, 7 steps) to 78 s (5×5×5 k-mesh, 5 steps) on 16 vCPUs (AMD EPYC), summing to 2.0 min.", "r²SCAN+U single point with band energies, 3 runs (48 atoms, 5×5×5 k-mesh, spin-polarised): from 60 s (bands at 15 k-points) to 91 s (bands at 55 k-points) on 16 vCPUs (AMD EPYC), summing to 3.9 min.", "Together these used 2.5 vCPU-hours."]}}